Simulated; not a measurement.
{"formula": "LiLa2AgO2S2", "space_group": "P-4m2", "property": "spin–orbit splittings at the band edges", "method": {"name": "r²SCAN with spin–orbit coupling", "program": "dft", "known_error": "In our tests on 11 semiconductors with no atom heavier than tellurium, r²SCAN's split-off energies were typically 5% under the measured ones (in Carrier and Wei, arXiv:cond-mat/0403409), while its gaps are usually too narrow, and its spin splittings have had only one test against measurement (Sakano et al., arXiv:1205.3005)."}, "notes": ["The bands, and so the gap, were made self-consistent with spin–orbit coupling, with no atom moved.", "The remaining notes are on the crystal's structure and ground state.", "r²SCAN puts Cu's and Ag's filled d levels too high, so such a compound's gap is typically 0.6 to 1.1 eV too narrow, and can close."], "structure": {"cell": {"a": 4.048, "c": 8.917}, "sites": [["Li", "1a", 0, 0, 0], ["Ag", "1b", 0.5, 0.5, 0], ["La", "2g", 0, 0.5, 0.3612], ["O", "1c", 0.5, 0.5, 0.5], ["O", "1d", 0, 0, 0.5], ["S", "2g", 0, 0.5, 0.8228]], "relaxed_in": "r²SCAN", "starting_structure": "a calculated one from the Open Quantum Materials Database"}, "values": {"r²SCAN_gap_without_the_coupling_eV": 2.74, "r²SCAN_gap_with_the_coupling_eV": 2.73, "valence_top_at": "Γ", "conduction_bottom_at": "Γ", "valence_spin_splitting_meV": 0, "valence_spin_splitting_coefficient_α_eV_Å": 0.12, "conduction_spin_splitting_meV": 0, "conduction_spin_splitting_coefficient_α_eV_Å": "under 0.05"}, "ground_state": {"method": "r²SCAN", "program": "dft", "energy_above_hull_meV_per_atom": 1, "magnetic_order": "none"}, "notes_on_the_results": {"notes": ["Without the coupling, neither edge is a threefold level that lies clear of the other bands, so no split-off energy is given.", "Spins at the valence edge: the band's two branches lie within 1 meV of each other. Near Γ they part by 2αk, with a linear coefficient α of 0.12 eV Å across [0 0 1] and next to nothing along it. The two branches carry next to no spin.", "Spins at the conduction edge: the band's two branches lie within 1 meV of each other. Near Γ they have no splitting that is linear in k, or one with a coefficient under 0.05 eV Å. The fit gives about 0.006, which is too small to be resolved here."]}, "run_times": {"this_property": ["r²SCAN+SOC single point with band energies (8 atoms, 64 k-points, with a search for the band edges over many further k-points): 16 s on 16 vCPUs (AMD EPYC)."]}}